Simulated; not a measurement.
{"title": "BH₃(g) → BH₂* + H*, at the two atoms of one dimer (bare Si and bare Ge) on Si₀.₅Ge₀.₅(001)-2×1, strained to the lattice of Si (−2.0%)", "sort": "dissociative adsorption", "process": "epitaxy on Si₀.₅Ge₀.₅ from the vapour, or its doping, pretreatment or contamination", "equation": "BH₃(g) → BH₂* + H*", "surface": "Si₀.₅Ge₀.₅(001)-2×1, strained to the lattice of Si (−2.0%): rows of dimers, eight to a cell. It is clean. The site is the two atoms of one dimer (Si and Ge), which are bare. In the equation, * marks a group on the surface.", "molecules": ["borane"], "series": [{"series": "dissociative adsorption, as the crystal changes (reaction: BH₃(g) → BH₂* + H*; face: (001)-2×1; cover of the other sites: none; strain: that of growth on Si; at the two atoms of one dimer (bare Si and bare Ge))", "what_changes": "the crystal", "here": "Si₀.₅Ge₀.₅"}, {"series": "dissociative adsorption, as the site's atoms change (reaction: BH₃(g) → BH₂* + H*; crystal: Si₀.₅Ge₀.₅; face: (001)-2×1; cover of the other sites: none; site: the two atoms of one dimer; strain: that of growth on Si)", "what_changes": "the site's atoms", "here": "at the two atoms of one dimer (bare Si and bare Ge)"}, {"series": "dissociative adsorption, as the reaction changes (crystal: Si₀.₅Ge₀.₅; face: (001)-2×1; cover of the other sites: none; strain: that of growth on Si; at the two atoms of one dimer (bare Si and bare Ge))", "what_changes": "the reaction", "here": "BH₃(g) → BH₂* + H*"}], "method": {"slab": "The slab has 7 atomic layers, and was built, before its strain, at the weighted mean of the r²SCAN+rVV10 lattice constants of Si and Ge. Its atoms are in one fixed random arrangement, apart from the site's, and other arrangements would give other values. Its lowest two layers are held, as is the underside's ending of H. The top's reconstruction and cover were chosen, and weren't tested against others. For this record DFT relaxed all but the 64 held atoms of the slab's 144 (Ge₅₆Si₅₆H₃₂), in a periodic cell of 15.37 by 15.37 Å at 90° (2.36 nm²) that is 25 Å high.", "dft": "Plane-wave PAW DFT in our DFT code, with a cutoff of 510 eV (around which the plane waves fade out), the single k-point (0.25, 0.25), Gaussian smearing of 0.02 eV and a dipole correction. Each gas is one molecule in a box, at the same cutoff. Structures were converged on r²SCAN+rVV10's own forces, to 0.03 eV/Å unless a doubt says otherwise, by our optimiser, in which a learned potential only chooses the next point. Each energy is then a single point with a search for lower electronic states, magnetic ones included. The values in HSE06-D3(BJ), rev-vdW-DF2 and RPBE are such single points on r²SCAN+rVV10's structures, and not those methods' own minima or saddles. RPBE has no dispersion term, so can put a state that dispersion binds, as it does a large adsorbed molecule, far too high.", "search": "Paths were searched with the potential PET-MAD (PET-MAD-S 1.6, learned from r²SCAN without spin), with D3(BJ) added. From 2 choices of reacting atoms it relaxed 201 poses with the bonds half made, tried to climb from 22 of them to saddles, and drove the bonds from 20 other starts, and found 23 paths, repeats included. The choices were of these sorts: BH₂ goes to the Si atom and H to the Ge atom; BH₂ goes to the Ge atom and H to the Si atom. Some of those tries were on this slab with its other bare atoms of group IV capped by H, since the potential can let them catch the fragments. A saddle from there was only a first guess on the bare slab. 3 of the lowest paths were then tried in DFT. The record gives one that runs downhill from the gas if there is one, and otherwise the lowest, preferring those without side reactions. Each saddle has a negative curvature in DFT, and was followed down on both sides. A lower path, or another reaction altogether, may exist. Any barrier between the gas and the path's start wasn't searched for in DFT.", "zero_point_terms": "They are harmonic, from the vibrations of 10 atoms at and around the reacting bonds, with all the others held. Each is for r²SCAN+rVV10's own states, and needn't suit a method whose value is between others.", "warnings": "The optimiser's points go through the program's interface for dynamics, which can warn of a trajectory's energy whenever the search jumps to an unrelated structure. A real change of electronic state at a given structure shows against its single point, and is then listed as a doubt."}, "known_errors": ["This sort of step missed our check against measurements. Against 3 measured activation energies of hydrides' and HCl's sticking on Si(001) and Ge(001), with zero-point terms added and the lowest of our mechanisms for each, r²SCAN+rVV10 was off by 0.33 eV on average (98% of their mean size), and too low in each. On the same structures the error was 0.26 eV (77%) in HSE06-D3(BJ), 0.21 eV (62%) in rev-vdW-DF2, 0.19 eV (57%) in RPBE. An apparent activation energy of sticking is only a rough measure of the saddle's energy from the gas.", "In 94 random steps of this kind, a second search with two to four times the tries found a path more than 0.1 eV lower, or one with no barrier, in 6, where barriers averaged 1.0 eV. Six slower ones hadn't ended, and neither search can find a mechanism that wasn't among its routes.", "On our structures, mostly of non-metals, VASP's single points repeated 133 of r²SCAN+rVV10's barriers to 0.008 eV on average (1% of their mean size), and 159 reaction energies to 0.012 eV (1%). A finer k-mesh moved such values by under 0.01 eV on average (under 1%), and by 0.17 eV at most.", "Energies are electronic ones, extrapolated to no smearing, with no zero-point, thermal or entropy terms and no spin–orbit coupling. They hold for this slab and coverage, and the slab's size wasn't varied for this case."], "doubts": ["Some of these results are doubtful; see the notes after them."], "reacting_bonds": {"site_and_mechanism": "BH₂ goes to the Ge atom and H to the Si atom", "bonds_to_form": ["B145–Ge12", "H146–Si11"], "bonds_to_break": ["B145–H146"]}, "outcome": "One saddle was found on the path.", "values": [{"quantity": "barrier", "definition": "The energy of the saddle less that of the path's start.", "eV": {"r²SCAN+rVV10": 0.11, "HSE06-D3(BJ)": 0.12, "rev-vdW-DF2": 0.14, "RPBE": 0.14}, "agreement": "The slab's 3 methods with dispersion span 0.03 eV, or 27% of r²SCAN+rVV10's value.", "zero_point_term_to_add_eV": {"r²SCAN+rVV10": -0.05}}, {"quantity": "saddle's energy from the gas", "definition": "The energy of the saddle less that of the reactants apart. It's negative where the saddle lies below the gas's level.", "eV": {"r²SCAN+rVV10": -1.67, "HSE06-D3(BJ)": -1.62, "rev-vdW-DF2": -1.36, "RPBE": -1.04}, "agreement": "The slab's 3 methods with dispersion agree on the sign, and span 0.31 eV, or 19% of r²SCAN+rVV10's value. RPBE, without dispersion, has the same sign as r²SCAN+rVV10.", "zero_point_term_to_add_eV": {"r²SCAN+rVV10": 0.05}}, {"quantity": "reverse barrier", "definition": "The energy of the saddle less that of the path's end.", "eV": {"r²SCAN+rVV10": 0.19, "HSE06-D3(BJ)": 0.2, "rev-vdW-DF2": 0.24, "RPBE": 0.18}, "agreement": "The slab's 3 methods with dispersion span 0.05 eV, or 26% of r²SCAN+rVV10's value.", "zero_point_term_to_add_eV": {"r²SCAN+rVV10": -0.02}}, {"quantity": "adsorption energy", "definition": "The energy of the path's start less that of the reactants apart. It's negative where the gas binds. In that state Ge12–B145 formed already, though none of the step's bonds has parted. Only places near the reacting sites were searched.", "eV": {"r²SCAN+rVV10": -1.78, "HSE06-D3(BJ)": -1.74, "rev-vdW-DF2": -1.5, "RPBE": -1.19}, "agreement": "The slab's 3 methods with dispersion agree on the sign, and span 0.28 eV, or 16% of r²SCAN+rVV10's value. RPBE, without dispersion, has the same sign as r²SCAN+rVV10.", "zero_point_term_to_add_eV": {"r²SCAN+rVV10": 0.1}}, {"quantity": "reaction energy", "definition": "The energy of the path's end less that of the reactants apart. It's negative where the step releases energy. The product is the minimum in which this path ends, and may not be the lowest.", "eV": {"r²SCAN+rVV10": -1.86, "HSE06-D3(BJ)": -1.82, "rev-vdW-DF2": -1.6, "RPBE": -1.23}, "agreement": "The slab's 3 methods with dispersion agree on the sign, and span 0.26 eV, or 14% of r²SCAN+rVV10's value. RPBE, without dispersion, has the same sign as r²SCAN+rVV10.", "zero_point_term_to_add_eV": {"r²SCAN+rVV10": 0.07}}], "rate_constants": {"about": "log₁₀ of rates in s⁻¹ over one saddle at one site, by harmonic transition-state theory. Each takes its method's energies, and r²SCAN+rVV10's quantum vibrations of the atoms that the zero-point terms cover, with those under 50 cm⁻¹ raised to that. The spread is that of the methods with dispersion. It isn't the whole error, since tunnelling, other paths, anharmonic motion and the other atoms' entropy are left out. None is given where a barrier is too low for the theory, or from a molecule that the method binds by under 3kT. They haven't been checked against measurements, and aren't rates of growth or etching.", "tables": [{"of": "Backwards from the path's end over the saddle.", "rates": [{"celsius": 400, "log10_per_second": {"r²SCAN+rVV10": 11.7, "HSE06-D3(BJ)": 11.7, "rev-vdW-DF2": 11.3, "RPBE": 11.8}, "spread_in_decades": 0.4}, {"celsius": 600, "log10_per_second": {"r²SCAN+rVV10": 12.0, "HSE06-D3(BJ)": 12.0, "rev-vdW-DF2": 11.8, "RPBE": 12.1}, "spread_in_decades": 0.2}, {"celsius": 800, "log10_per_second": {"r²SCAN+rVV10": 12.2, "HSE06-D3(BJ)": 12.2, "rev-vdW-DF2": 12.0, "RPBE": 12.3}, "spread_in_decades": 0.2}, {"celsius": 1000, "log10_per_second": {"r²SCAN+rVV10": 12.4, "HSE06-D3(BJ)": 12.4, "rev-vdW-DF2": 12.2, "RPBE": 12.4}, "spread_in_decades": 0.2}]}]}, "notes": ["Some of this surface's bare mixed dimers have Si up, as a row's tilts were started alternating. ", "HSE06-D3(BJ)'s values are less sure, since the program warned of the surface before the step, the path's start, the saddle and the path's end (dispersion reference change)."], "states": {"about": "All of these are r²SCAN+rVV10's, unless a key names another method. An atom's number is its place in the cell, and a bonded neighbour is any atom within about 1.3 times the sum of the covalent radii, which at a saddle can be a mere contact. Energies count from the surface before the step, with any arriving gas far away. An imaginary wavenumber is from DFT's curvature along a direction that the optimiser's model gave, so its size is a lower limit. Stiff vibrations are the harmonic ones above 1300 cm⁻¹, of the atoms around the reacting bonds alone. Bader's charges are left out where their basins were doubtful, and on a slab with covalent bonds between like atoms, where their signs can mislead. Löwdin's are on another scale, and are too positive by the electrons that their orbitals miss, as their mean shows. A slab's gap and edges are those of the whole thin slab at its k-points, surface states and underside included, so they aren't the material's own. Those points omit Γ, so they can overstate even the slab's gap, and serve only to compare states. Where a molecule has no bound empty level, its LUMO is a state of its box. The dipole is the whole cell's, and is positive where its positive end is on top.", "in_order": [{"state": "the surface before the step", "is": "a minimum", "bonded_neighbours_Å": {"Si11": "Si27 2.33, Ge23 2.35, Ge12 2.45", "Ge12": "Si11 2.45, Ge24 2.50, Ge28 2.50"}, "loewdin_charges_e": {"Si11": 0.27, "Ge12": -0.1, "mean of all atoms": 0.04}, "gap_eV": {"r²SCAN+rVV10": 0.8, "HSE06-D3(BJ)": 1.18}, "band_edges_from_the_vacuum_eV": {"r²SCAN+rVV10": {"highest_filled": -5.23, "lowest_empty": -4.44}, "HSE06-D3(BJ)": {"highest_filled": -5.37, "lowest_empty": -4.19}}, "dipole_e_Å": -0.18}, {"state": "the arriving gas", "is": "a molecule of BH₃", "lengths_Å": {"B145–H146": 1.19}, "stiff_vibrations_per_cm": [2560, 2691, 2692], "bonded_neighbours_Å": {"B145": "H147 1.19, H148 1.19, H146 1.19", "H146": "B145 1.19"}, "loewdin_charges_e": {"B145": 0.02, "H146": 0.06, "mean of all atoms": 0.05}, "homo_lumo_gap_eV": {"r²SCAN+rVV10": 6.27, "HSE06-D3(BJ)": 7.17}}, {"state": "the path's start", "is": "a minimum", "energy_eV": -1.78, "lengths_Å": {"B145–Ge12": 2.11, "H146–Si11": 1.61, "B145–H146": 1.39}, "stiff_vibrations_per_cm": [1408, 1705, 2543, 2646], "bonded_neighbours_Å": {"Si11": "H146 1.61, B145 2.23, Si27 2.34, Ge23 2.38, Ge12 2.49", "Ge12": "B145 2.11, Ge24 2.43, Ge28 2.43, Si11 2.49", "B145": "H147 1.19, H148 1.19, H146 1.39, Ge12 2.11, Si11 2.23", "H146": "B145 1.39, Si11 1.61"}, "loewdin_charges_e": {"Si11": 0.34, "Ge12": 0.11, "B145": -0.44, "H146": 0.1, "mean of all atoms": 0.04}, "gap_eV": {"r²SCAN+rVV10": 0.81, "HSE06-D3(BJ)": 1.2}, "dipole_e_Å": -0.24, "other_bonds_since_the_reactants": "Si11–B145 formed"}, {"state": "the saddle", "is": "a saddle", "energy_eV": -1.67, "lengths_Å": {"B145–Ge12": 2.01, "H146–Si11": 1.52, "B145–H146": 1.93}, "angles_deg": {"H146–B145–Ge12": 110, "B145–H146–Si11": 87}, "imaginary_wavenumber_per_cm": 331, "stiff_vibrations_per_cm": [2048, 2566, 2678], "bonded_neighbours_Å": {"Si11": "H146 1.52, Si27 2.34, Ge23 2.38, Ge12 2.56, B145 2.39", "Ge12": "B145 2.01, Ge24 2.42, Ge28 2.42, Si11 2.56", "B145": "H147 1.19, H148 1.19, Ge12 2.01, Si11 2.39", "H146": "Si11 1.52"}, "loewdin_charges_e": {"Si11": 0.24, "Ge12": 0.17, "B145": -0.34, "H146": 0.03, "mean of all atoms": 0.03}, "gap_eV": {"r²SCAN+rVV10": 0.81, "HSE06-D3(BJ)": 1.2}, "dipole_e_Å": -0.23}, {"state": "the path's end", "is": "a minimum", "energy_eV": -1.86, "lengths_Å": {"B145–Ge12": 1.99, "H146–Si11": 1.5, "B145–H146": 2.84}, "stiff_vibrations_per_cm": [2109, 2496, 2584], "bonded_neighbours_Å": {"Si11": "H146 1.50, B145 2.09, Si27 2.34, Ge23 2.38", "Ge12": "B145 1.99, Ge24 2.40, Ge28 2.41", "B145": "H148 1.20, H147 1.20, Ge12 1.99, Si11 2.09", "H146": "Si11 1.50"}, "loewdin_charges_e": {"Si11": 0.35, "Ge12": 0.43, "B145": -0.63, "H146": -0.05, "mean of all atoms": 0.03}, "gap_eV": {"r²SCAN+rVV10": 0.8, "HSE06-D3(BJ)": 1.18}, "dipole_e_Å": -0.33, "other_bonds_since_the_reactants": "Si11–B145 formed, and Si11–Ge12 parted"}]}, "structures": {"about": "Positions in Å of the reacting groups and the atoms that hold them, with the vacuum along +z. The slab is periodic in its plane, so two bonded atoms may be printed a cell apart. The minima and saddles are r²SCAN+rVV10's.", "the path's start": "Si11 8.53 7.75 15.06; Ge12 10.99 7.75 15.50; Ge23 7.82 5.65 14.19; Ge24 11.47 5.81 14.13; Si27 7.87 9.76 14.07; Ge28 11.45 9.60 13.99; B145 9.54 7.80 17.04; H146 8.22 7.81 16.64; H147 9.58 8.85 17.60; H148 9.56 6.76 17.64", "the saddle": "Si11 8.39 7.75 15.20; Ge12 10.94 7.74 15.43; Ge23 7.83 5.67 14.19; Ge24 11.48 5.78 14.12; Si27 7.87 9.74 14.08; Ge28 11.45 9.60 13.98; B145 9.83 7.80 17.11; H146 7.95 7.81 16.66; H147 9.69 8.87 17.62; H148 9.67 6.77 17.68", "the path's end": "Si11 7.94 7.77 15.46; Ge12 10.96 7.71 15.39; Ge23 7.78 5.74 14.21; Ge24 11.53 5.76 14.12; Si27 7.81 9.67 14.09; Ge28 11.50 9.59 13.99; B145 9.55 7.77 16.79; H146 6.75 7.82 16.37; H147 9.48 8.83 17.35; H148 9.46 6.74 17.41"}, "notes_on_the_results": {"doubts": ["By the path's end, Si11–Ge12 parted too. The equation doesn't show that, and the energies include it."]}, "run_times": ["relaxations with the learned potential PET-MAD and D3(BJ) (144 atoms): 67 s on 8 vCPUs (Intel Xeon).", "r²SCAN+rVV10 relaxation in our DFT code, with the learned potential PET-MAD choosing the steps, 10 runs (144 to 148 atoms): 59 to 205 s each on 16 vCPUs (AMD EPYC, Intel Xeon).", "r²SCAN+rVV10 single point in our DFT code, with a search for lower electronic states, 13 runs (144 to 148 atoms): 199 to 876 s each on 16 vCPUs (AMD EPYC, Intel Xeon).", "search for the step's paths with the learned potential PET-MAD and D3(BJ), 2 runs (148 to 162 atoms): 1,525 to 2,872 s each on 16 vCPUs (Intel Xeon).", "r²SCAN+rVV10 relaxation of a molecule in our DFT code, with the learned potential PET-MAD choosing the steps (4 atoms): 18 s on 8 vCPUs (AMD EPYC).", "r²SCAN+rVV10 single point of a molecule in our DFT code, with a search for lower electronic states (4 atoms): 20 s on 8 vCPUs (AMD EPYC).", "r²SCAN+rVV10 search for saddles and their ends in our DFT code, with the learned potential PET-MAD choosing the steps (148 atoms): 994 s on 16 vCPUs (AMD EPYC).", "rev-vdW-DF2 single point of a molecule in our DFT code, with a search for lower electronic states (4 atoms): 9 s on 8 vCPUs (AMD EPYC).", "RPBE single point of a molecule in our DFT code, with a search for lower electronic states (4 atoms): 6 s on 8 vCPUs (AMD EPYC).", "HSE06-D3(BJ) single point of a molecule in our DFT code, with a search for lower electronic states (4 atoms): 12 s on 8 vCPUs (AMD EPYC).", "rev-vdW-DF2 single point in our DFT code, with a search for lower electronic states (144 atoms): 133 s on 16 vCPUs (AMD EPYC).", "RPBE single point in our DFT code, with a search for lower electronic states (144 atoms): 106 s on 16 vCPUs (AMD EPYC).", "HSE06-D3(BJ) single point in our DFT code, with a search for lower electronic states (144 atoms): 38 s on one H100.", "rev-vdW-DF2 single points on 3 structures in our DFT code, with a search for lower electronic states (148 atoms): 398 s on 16 vCPUs (AMD EPYC).", "RPBE single points on 3 structures in our DFT code, with a search for lower electronic states (148 atoms): 537 s on 16 vCPUs (AMD EPYC).", "HSE06-D3(BJ) single points on 3 structures in our DFT code, with a search for lower electronic states (148 atoms): 96 s on one H100.", "r²SCAN+rVV10 force constants by finite differences in our DFT code, 4 runs (144 to 148 atoms): 637 to 1,667 s each on 16 vCPUs (AMD EPYC, Intel Xeon).", "r²SCAN+rVV10 force constants by finite differences in our DFT code (4 atoms): 39 s on 8 vCPUs (AMD EPYC)."]}